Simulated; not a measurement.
{"formula": "Zr3O3N2", "space_group": "Cmcm", "property": "band gap", "method": {"name": "HSE06, without phonons or spin–orbit coupling, but for the values that name the coupling", "program": "dft"}, "notes": ["HSE06's band edges were sought on its k-mesh, at points where the ground state's bands lie at or near their edges, and where its own levels pointed to a narrower gap. So a place that symmetry doesn't fix is usually taken from those bands, and is only rough.", "Coordinates of k are in the reciprocal axes of the conventional cell."], "values": {"band_gap_eV": 4.08, "gap_type": "indirect", "valence_top_at": "near k = (0.23, 1, 0.06)", "conduction_bottom_at": "zone-boundary point k = (0, 1, 0)", "least_direct_gap_eV": 4.21, "least_direct_gap_at": "Γ", "band_gap_with_spin_orbit_eV": 4.08}, "structure": {"cell": {"a": 4.048, "b": 10.643, "c": 10.646}, "sites": [["Zr", "4c", 0, 0.1909, 0.25], ["Zr", "8f", 0, 0.1434, 0.5577], ["O", "4c", 0, 0.753, 0.25], ["O", "8f", 0, 0.0436, 0.1156], ["N", "8f", 0, 0.2987, 0.0789]], "relaxed_in": "r²SCAN", "starting_structure": "a calculated one from the Materials Project"}, "ground_state": {"method": "r²SCAN", "program": "dft", "energy_above_hull_meV_per_atom": 7, "band_gap_eV": 3.26, "magnetic_order": "none"}, "notes_on_the_results": {"notes": ["Spin–orbit coupling doesn't change the gap in r²SCAN on this structure, and so is taken not to change HSE06's."], "on_the_method": {"known_error": "In our tests on crystals other than halides to which it gave 4 to 6 eV, HSE06 missed 14 measured band gaps by 0.4 eV on average, nearly always too narrow, and 28 edges of absorption by as much, either way."}}, "run_times": {"this_property": ["HSE06 single point with band energies (16 atoms, 24 k-points, bands at 2 k-points): 19 s on 16 vCPUs (AMD EPYC).", "r²SCAN+SOC single point with band energies (16 atoms, 48 k-points, with a search for the band edges over many further k-points): 18 s on 16 vCPUs (AMD EPYC).", "Together these used 9.9 vCPU-minutes.", "Of these, the runs added for a study of the band edges with spin–orbit coupling (methods run: r²SCAN+SOC) used 4.8 vCPU-minutes.", "A calculation may also rest on runs that weren't added for it."]}}